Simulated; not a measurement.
{"formula": "Sr4Zn3", "space_group": "R-3m", "property": "electric field gradients and quadrupole couplings", "method": {"name": "r²SCAN", "program": "dft", "known_error": "In our tests on 74 crystals, 83 quadrupole couplings of various elements lay typically 10% from the measured ones, and within 25% four times in five, though small ones can be far off."}, "notes": ["The gradients are for atoms at rest. Vzz is the tensor's principal value of largest size. A coupling is the size of eQVzz/h, for the isotope's tabulated quadrupole moment Q (Stone, IAEA, INDC(NDS)-0833, 2021). A site's number counts its element's sites in the structure's order."], "caution": "Some of these results are doubtful; see the notes after them.", "values": {"sites": {"Sr1": {"Vzz_1e21_V_per_m2": -2.63, "asymmetry": 0.0, "isotope": "87Sr", "quadrupole_coupling_size_MHz": 19.4, "highest_NQR_line_MHz": 3.24}, "Sr2": {"Vzz_1e21_V_per_m2": 3.44, "asymmetry": 0.0, "isotope": "87Sr", "quadrupole_coupling_size_MHz": 25.4, "highest_NQR_line_MHz": 4.23}, "Zn1": {"Vzz_1e21_V_per_m2": 1.12, "asymmetry": 0.0, "Vzz_axis": "along c (towards a neighbouring Sr)", "isotope": "67Zn", "quadrupole_coupling_size_MHz": 3.31, "highest_NQR_line_MHz": 0.992}, "Zn2": {"Vzz_1e21_V_per_m2": 0.65, "asymmetry": 0.0, "Vzz_axis": "along c (towards a neighbouring Sr)", "isotope": "67Zn", "quadrupole_coupling_size_MHz": 1.93, "highest_NQR_line_MHz": 0.578}}}, "structure": {"cell": {"a": 5.519, "c": 26.838}, "sites": [["Sr", "6c", 0, 0, 0.1235], ["Sr", "6c", 0, 0, 0.3737], ["Zn", "3a", 0, 0, 0], ["Zn", "6c", 0, 0, 0.2509]], "relaxed_in": "r²SCAN", "starting_structure": "a calculated one from the Alexandria database"}, "ground_state": {"method": "r²SCAN", "program": "dft", "energy_above_hull_meV_per_atom": 64, "magnetic_order": "none"}, "notes_on_the_results": {"notes": ["At Sr1 and Sr2, a coarser mesh of k-points may change the gradient by up to a quarter, or by 0.04 × 10²¹ V/m² where it is small."]}, "run_times": {"this_property": ["r²SCAN single point with electric field gradients (7 atoms, 1,728 k-points): 14 s on 16 vCPUs (AMD EPYC).", "r²SCAN single point with electric field gradients (7 atoms, 864 k-points): 21 s on 4 vCPUs (AMD EPYC).", "Together these used 5.1 vCPU-minutes."]}}